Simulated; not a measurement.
{"formula": "TaReSi", "space_group": "P-62m", "property": "electric field gradients and quadrupole couplings", "method": {"name": "r²SCAN", "program": "dft", "known_error": "In our tests on 74 crystals, 83 quadrupole couplings of various elements lay typically 10% from the measured ones, and within 25% four times in five, though small ones can be far off."}, "notes": ["The gradients are for atoms at rest. Vzz is the tensor's principal value of largest size. A coupling is the size of eQVzz/h, for the isotope's tabulated quadrupole moment Q (Stone, IAEA, INDC(NDS)-0833, 2021). A site's number counts its element's sites in the structure's order. The gradients are calculated with harder PAW data than usual, which can change the gradients at elements other than Re by about a tenth.", "Spin–orbit coupling is left out, which can move the gradients at and beside Ta and Re. In our tests it moved some heavy elements' by next to nothing, and Bi's in Bi₂Se₃ by over half.", "The remaining notes are on the crystal's structure and ground state.", "A real form can lie above another if it is made at high pressure or temperature. DFT can also misrank two forms, as r²SCAN puts rutile above anatase, and hcp Co above bcc."], "caution": "Some of these results are doubtful; see the notes after them.", "structure": {"cell": {"a": 6.83, "c": 3.283}, "sites": [["Ta", "3f", 0.4008, 0, 0], ["Re", "3g", 0.7404, 0, 0.5], ["Si", "1a", 0, 0, 0], ["Si", "2d", "1/3", "2/3", 0.5]], "relaxed_in": "r²SCAN", "starting_structure": "a calculated one from the Materials Project"}, "values": {"sites": {"Ta": {"Vzz_1e21_V_per_m2": 19.6, "asymmetry": 0.0, "isotope": "181Ta", "quadrupole_coupling_size_MHz": 1500, "highest_NQR_line_MHz": 322}, "Re": {"Vzz_1e21_V_per_m2": 17.0, "asymmetry": 0.3, "Vzz_axis": "along c", "isotope": "187Re", "quadrupole_coupling_size_MHz": 796, "highest_NQR_line_MHz": 235}, "Si1": {"Vzz_1e21_V_per_m2": -0.66, "asymmetry": 0.0}, "Si2": {"Vzz_1e21_V_per_m2": 0.47, "asymmetry": 0.0}}}, "ground_state": {"method": "r²SCAN", "program": "dft", "energy_above_hull_meV_per_atom": 22, "magnetic_order": "none"}, "notes_on_the_results": {"notes": ["By Löwdin's projections, Re's d orbitals hold 6.22 electrons, and dxy + dx²−y² − (dxz + dyz)/2 − dz² is +0.10, with z along the axis of Vzz. These counts move charge from anions to cations, so they compare only between sites with like neighbours, and to about 0.03 electron. A positive imbalance makes Vzz more positive, but uneven p orbitals, which aren't counted, often outweigh it.", "At Ta, Si1 and Si2, a coarser mesh of k-points may change the gradient by up to a quarter, or by 0.04 × 10²¹ V/m² where it is small.", "The remaining notes are on the crystal's structure and ground state.", "The crystal lies 22 meV per atom above another structure of this formula, one from the Materials Project in space group Ima2."]}, "run_times": {"this_property": ["r²SCAN single point with electric field gradients (9 atoms, 3,600 k-points, 800 eV cutoff): 50 s on 16 vCPUs (AMD EPYC).", "r²SCAN single point with electric field gradients (9 atoms, 1,900 k-points, 800 eV cutoff): 2.3 min on 4 vCPUs (AMD EPYC).", "r²SCAN single point (9 atoms, 960 k-points): 33 s on 4 vCPUs (AMD EPYC).", "Together these used 25 vCPU-minutes."]}}